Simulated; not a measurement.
{"formula": "Mg3Nb6O11", "space_group": "P-3m1", "property": "point defect", "of": {"defect": "interstitial H"}, "method": {"name": "r²SCAN supercell at one k-point, searched from several starting structures in PBEsol, corrected for its size, and set against HSE06's band edges", "program": "VASP 6.6.1, with our DFT code for the band edges and the permittivity, and pydefect 0.10.1 for the correction", "known_error": "Hydrogen's levels were 0.07 eV from measured ones on average in eight semiconductors; formation energies were 0.5 eV off for Schottky and Frenkel pairs, nearly all in halides, and a like calculation of neutral oxygen vacancies was 0.8 eV off."}, "notes": ["Charges from +1 to −1 were calculated, in a supercell of 60 atoms whose images lie 9.6 Å apart. There, at one mean-value k-point, away from Γ, VASP relaxed 13 defect structures with PBEsol, and then, with r²SCAN, the best at each charge that the defect held. A relaxation stops, often at its first step in the second functional, once it is predicted to gain under 4 meV more in the first or 8 meV in the second, and that gain is counted. One that runs out of steps may have up to 50 meV left. The size correction (after Kumagai and Oba) uses a static permittivity of 10.3 to 14.3 by axis.", "Only its likeliest places were calculated, so a lower one may have been missed. Only the nearest neighbours are listed, so longer bonds may be left out."], "caution": "Some of these results are doubtful; see the notes after them.", "values": {"host_band_gap_eV": 1.23, "stable_charges": [1, 0], "further_charges_may_be_stable": true, "transition_levels": [{"charges": "+1/0", "above_valence_band_eV": null, "below_conduction_band_eV": null}], "formation_energy_with_fermi_level_at_valence_band_top_eV": {"+1": -0.42, "0": null, "-1": 1.95}, "formation_energy_with_fermi_level_in_mid_gap_eV": 0.2, "growth_for_these_energies": {"favours_the_defect": "most", "chemical_potentials_from_elements_at_0_K_eV": {"H": -0.71}, "in_equilibrium_with": ["H₂ gas at 1000 K and 1 bar"]}}, "structure": {"cell": {"a": 6.049, "c": 7.467}, "sites": [["Mg", "1a", 0, 0, 0], ["Mg", "2d", "1/3", "2/3", 0.0765], ["Nb", "6i", 0.1544, 0.8456, 0.653], ["O", "2d", "1/3", "2/3", 0.8123], ["O", "3f", 0.5, 0, 0.5], ["O", "6i", 0.1559, 0.8441, 0.1733]], "relaxed_in": "r²SCAN", "starting_structure": "a measured one from the Crystallography Open Database"}, "ground_state": {"method": "r²SCAN", "program": "our DFT code", "energy_above_hull_meV_per_atom": 0, "magnetic_order": "none"}, "notes_on_the_results": {"notes": ["Aligned by the mean electrostatic potential, HSE06's valence-band top lies 0.40 eV below r²SCAN's, and its conduction-band bottom 0.34 eV above r²SCAN's, whose gap is 0.50 eV with the supercell's settings. Unless it is said below, a deep level stays put while those edges move, so its depth changes by that edge's shift.", "The level (+1/0) isn't settled: at a charge of 0, not every starting structure settled in the search for a distortion that traps its electron. It isn't known whether the defect can turn negative.", "At a charge of +1, it has 6 Nb at 2.01 Å.", "At a charge of −1 it or the atoms near it can rearrange, but the best such structure that was found misses being stable by 0.00 eV where it comes nearest: it has 6 Nb at 1.98 Å.", "These further numbers aren't settled. By r²SCAN's own states, at +1 and −1, (+1/−1) lies 0.04 eV below the conduction-band bottom. A carrier in a wide orbital is counted from its band edge there, and moves with it from r²SCAN to HSE06. The energy of so spread an electron depends on the cell. At its one k-point, the perfect crystal's lowest empty level lies 0.05 eV above the conduction-band bottom. With a calculated band mass of 1.1 free-electron masses, a hydrogen-like model would bind the electron at a charge of 0 by roughly 0.094 eV.", "These numbers aren't settled, and are only for information. With the Fermi level at the valence-band top, the formation energy came out at 0.72 eV or less at a charge of 0. A bound isn't a run's energy, but that of the next charge with a weakly bound carrier added.", "H₂ is taken as no richer than at 1000 K and 1 bar, and all else is at 0 K. Steam and hydrogen's other gaseous compounds are counted only as solids at 0 K, so in a crystal that hydrogen reduces easily the true formation energy is higher. With the Fermi level less than 0.42 eV above the valence-band top its energy is below zero, so it would form until it had pushed the Fermi level back.", "The remaining notes are on the crystal's structure and ground state.", "At its size, the gap in r²SCAN is typically 20 to 40% too narrow, by our tests, and can be under half the real one."]}, "run_times": {"this_property": ["Our DFT code, r²SCAN single point (20 atoms, 36 k-points): 5 s on 4 vCPUs (Intel Xeon 6975P-C).", "Our DFT code, HSE06 single point with band energies (20 atoms, 100 k-points, bands at 2 k-points): 1.9 min on 16 vCPUs (AMD EPYC).", "Our DFT code, r²SCAN single point with band energies (20 atoms, 100 k-points, bands at 4 k-points): 6 s on 4 vCPUs (AMD EPYC).", "Our DFT code, r²SCAN DFPT Γ-point phonons, permittivity and Born charges with their ground state (20 atoms, 5×5×5 k-mesh, 5×5×5 k-mesh for the density and further k-points of its own for the field's response): 3.2 min on 4 vCPUs (Intel Xeon Platinum 8488C).", "pydefect, finite-size charge corrections, 13 runs: 2 to 3 s each on 4 vCPUs (AMD EPYC), summing to 27 s.", "Its runs, timed or not, include those on the perfect crystal, and any on an element, but not those behind its hull of competing phases."]}}